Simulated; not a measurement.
{"formula": "Ag2S", "space_group": "Cmcm", "property": "surface energy and band edges", "of": {"face": "(1 0 2)", "termination": "Ag2S, with Ag2S at 1.46 Å beneath it as cut"}, "method": {"name": "r²SCAN on a slab, with HSE06 for the band edges that are marked so", "program": "dft", "known_error": "In our tests on ten faces, ionisation energies were on average 0.4 eV off in HSE06 and 0.8 in r²SCAN, and up to 1.1 and 1.7 too low (MgO), and seven faces' affinities 0.3 and 0.4 eV off on average, and up to 0.9 and 1.2; the surface energy is untested."}, "notes": ["The slab is bare and stoichiometric. A learned potential (PET-OMat) chose its cut and starting positions, from which r²SCAN relaxed it, with its middle held. A reconstruction may have been missed.", "The remaining notes are on the crystal's structure and ground state.", "r²SCAN puts Cu's and Ag's filled d levels too high, so such a compound's gap is typically 0.6 to 1.1 eV too narrow, and can close."], "caution": "Some of these results are doubtful; see the notes after them.", "structure": {"cell": {"a": 4.759, "b": 6.964, "c": 7.379}, "sites": [["Ag", "4a", 0, 0, 0], ["Ag", "4c", 0, 0.3872, 0.25], ["S", "4c", 0, 0.7751, 0.25]], "relaxed_in": "r²SCAN", "starting_structure": "a measured one from the Crystallography Open Database", "slab": {"atoms": 72, "thickness_A": 17.5, "surface_cell": {"a": 6.96, "b": 12.04, "gamma": 90.0}}}, "values": {"surface_energy_J_per_m2": 0.31, "ionisation_energy_eV": 5.72, "electron_affinity_eV": 4.23, "ionisation_energy_hse06_eV": 6.13, "electron_affinity_hse06_eV": 4.04, "gap_at_face_eV": 1.5, "tensile_surface_stress_averaged_over_directions_N_per_m": 0.2, "outer_atoms_move_out_from_slab_middle_A": {"Ag": -0.3, "S": 0.5}}, "measured": ["Measured on Ag2S (P21/c): electron affinity 3.66 eV."], "ground_state": {"method": "r²SCAN", "program": "dft", "energy_above_hull_meV_per_atom": 0, "magnetic_order": "none"}, "notes_on_the_results": {"notes": ["Relaxing forms new Ag–S bonds of 2.42 Å in place of severed ones.", "It moves Ag atoms by up to 2.0 Å, so the values are of a face that has rearranged, and may no longer end as it was cut.", "The cut breaks 9.5 Ag–S (2.42 to 2.50 Å) bonds per nm², besides 9.5 Ag–Ag (3.11 Å) contacts, for the two new faces together.", "The remaining notes are on the crystal's structure and ground state.", "Its volume ends 8% larger than in the measured structure from which it began, which is beyond the usual error.", "The crystal's relaxation began in space group P2_1/c with 12 atoms in the primitive cell, and ended within 0.03 Å of the higher symmetry of space group Cmcm.", "Only estimates put some other structures of this formula higher, so one may still be lower. They rest partly on a stored DFT result in the DFT code's r²SCAN+rVV10, shifted by a fit to the scale of the DFT code's r²SCAN, and partly on a structure that a learned potential relaxed, and DFT didn't."]}, "run_times": {"this_property": ["The learned potential PET-OMat, first guess at the structure, which DFT may not use (6 atoms): 8 s on 4 vCPUs (AMD EPYC).", "The learned potential PET-OMat, screening and relaxations of candidate slabs, 3 runs (at most 128 atoms): from 65 s (1 face) to 9.1 min (13 faces) on 16 vCPUs, summing to 12 min.", "r²SCAN relaxation in a fixed cell, 6 runs (cell with vacuum): from 19 s (30 atoms, 12 k-points, 6 steps) to 62 s (72 atoms, 6 k-points, 7 steps) on 16 vCPUs (AMD EPYC), summing to 3.7 min.", "r²SCAN single point, 6 runs: from 5 s (6 atoms, 108 k-points) to 27 s (30 atoms, 15 k-points, cell with vacuum) on 4 vCPUs (AMD EPYC), summing to 95 s.", "r²SCAN single point, 5 runs (cell with vacuum): from 14 s (36 atoms, 9 k-points) to 32 s (72 atoms, 6 k-points) on 16 vCPUs (AMD EPYC), summing to 1.8 min.", "r²SCAN single point with band energies, 3 runs (cell with vacuum): from 37 s (42 atoms, 15 k-points, bands at 22 k-points) to 94 s (72 atoms, 6 k-points, bands at 14 k-points) on 16 vCPUs (AMD EPYC), summing to 3.0 min.", "r²SCAN single point with band energies, 2 runs (6 atoms, bands at 1 k-point): 5 s (75 k-points) and 6 s (144 k-points) on 4 vCPUs (AMD EPYC).", "HSE06 single point with band energies (6 atoms, 144 k-points, bands at 5 k-points): 23 s on 16 vCPUs (AMD EPYC).", "HSE06 single point, 2 runs (cell with vacuum): 70 s (48 atoms, 2 k-points) and 71 s (30 atoms, 6 k-points) on 16 vCPUs (AMD EPYC).", "Together these used 6.2 vCPU-hours.", "These runs were for 3 cuts of its faces together."]}}